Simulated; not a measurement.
{"formula": "Mg3Bi2", "space_group": "P-3m1", "property": "relaxed structure and ground state", "method": {"name": "vdW-DF2", "program": "VASP 6.6.1", "in_general": "The crystal is relaxed with density functional theory in VASP, a plane-wave PAW code, using vdW-DF2, a nonlocal van der Waals functional, with spin. DFT starts from a learned potential's guess (PET-MAD or PET-OMat) where that lies near the starting structure, and from the starting structure too where the guess goes far. A few collinear magnetic orders are tried wherever a moment survives, and the relaxation keeps the starting symmetry unless such an order lowers it. All this is at 0 K, for perfectly ordered crystals, without zero-point energy, spin–orbit coupling or a Hubbard U. VASP gives the energies, forces and stresses, and our own optimiser moves the atoms and the cell, with the stress corrected for the finite cutoff."}, "structure": {"cell": {"a": 4.799, "c": 7.743}, "sites": [["Mg", "1a", 0, 0, 0], ["Mg", "2d", "1/3", "2/3", 0.3746], ["Bi", "2d", "1/3", "2/3", 0.7722]], "relaxed_in": "vdW-DF2", "starting_structure": "a calculated one from the Materials Project", "before_relaxation": {"space_group": "P-3m1", "cell": {"a": 4.676, "c": 7.407}, "sites": [["Mg", "1a", 0, 0, 0], ["Mg", "2d", "1/3", "2/3", 0.37], ["Bi", "2d", "1/3", "2/3", 0.777]]}}, "values": {"volume_Å3_per_atom": 30.89, "density_g_per_cm3": 5.28, "formation_energy_eV_per_atom": -0.25, "band_gap_eV": 0.0, "magnetic_order": "none"}, "notes_on_the_results": {"notes": ["Relaxed Mg₃Bi₂: space group P-3m1, 5 atoms in the primitive cell, 30.89 Å³ per atom, 5.28 g/cm³", "Neighbours: Mg1 has 6 Bi at 3.28 Å [octahedron, angles 86 to 94°]. Mg2 has 4 Bi (3 at 2.99 and 1 at 3.08 Å) and 3 Mg at 3.38 Å. Bi has 7 Mg (3 at 2.99, 1 at 3.08 and 3 at 3.28 Å).", "Formation energy: −0.250 eV per atom, from hcp Mg (space group P6_3/mmc) and rhombohedral Bi (space group R-3m).", "Magnetism: no moments survive from a start with parallel spins.", "Band gap (vdW-DF2): none, as the valence and conduction bands overlap, by at least 0.25 eV. The density of states at the Fermi level, averaged over about 0.1 eV, is 0.12 per eV per atom."]}, "run_times": {"this_calculation": ["VASP, vdW-DF2 single point, 2 runs (5 atoms): 28 s (36 k-points, spin-polarised, light settings) and 41 s (320 k-points) on 16 vCPUs (AMD EPYC).", "The learned potential PET-OMat, finite-difference Hessian to precondition DFT's relaxation, 3 runs (5 atoms): 8 to 13 s each on 4 vCPUs (AMD EPYC), summing to 33 s.", "VASP, vdW-DF2 relaxation, 3 runs (5 atoms): from 72 s (75 k-points, 4 steps) to 1.9 min (320 k-points, 3 steps) on 16 vCPUs (AMD EPYC), summing to 4.7 min.", "VASP, vdW-DF2 single point with band energies (5 atoms, 320 k-points, bands at 500 k-points): 2.4 min on 16 vCPUs (AMD EPYC).", "Together these used 2.2 vCPU-hours."]}}